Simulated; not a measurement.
{"formula": "Ba7In2SbN2", "space_group": "Cmmm", "property": "relaxed structure and formation energy", "method": {"name": "r²SCAN+rVV10", "program": "dft"}, "notes": ["A learned potential took the relaxation's first steps, and DFT finished it. No distortion of lower symmetry was looked for, except any that an order of spins or orbitals brings, so the crystal may be unstable against one.", "The values with spin–orbit coupling rest on a further run, with no atom moved and the spins started along c. All the others leave it out.", "The hull is built from a list of measured and predicted phases of these elements, in the same method. Most of those were relaxed by a learned potential and then loosely by DFT, which in a few left the potential's cell as it was.", "The states at the Fermi level are averaged over about 0.1 eV.", "A label such as Ba1 counts that element's sites, in the structure's order.", "The formation energy is relative to bcc Ba, fcc In, rhombohedral Sb and N₂ molecules.", "Our list of phases has no other structure of this formula, so none was compared."], "caution": "Some of these results are doubtful; see the notes after them.", "values": {"formation_energy_eV_per_atom": -0.796, "energy_above_hull_meV_per_atom": 38, "cohesive_energy_eV_per_atom": 3.57, "band_gap_eV": 0.0, "states_at_fermi_level_per_eV_per_atom": 0.31, "unenhanced_sommerfeld_coefficient_mJ_per_K2_per_mol_of_atoms": 0.74, "density_g_per_cm3": 5.56, "volume_Å3_per_atom": 33.38, "magnetic_order": "ferromagnetic", "kind_of_order_is_decided_in_this_method": false, "net_moment_μB_per_formula_unit": 0.93, "formation_energy_with_spin_orbit_eV_per_atom": -0.799, "band_gap_with_spin_orbit_eV": 0.0, "states_at_fermi_level_with_spin_orbit_per_eV_per_atom": 0.31, "dimensions_of_bonding": 3, "is_polar": false, "nearest_neighbours_Å": {"Ba–N": 2.56, "In–In": 3.4, "Ba–Sb": 3.78}, "neighbours": {"Ba1": "2 N at 2.78 Å (180° apart), 4 Ba at 3.71 Å and 4 Sb at 3.88 Å", "Ba2": "1 N at 2.56 Å, 6 In (2 at 3.63 and 4 at 3.89 Å) and 6 Ba (2 at 3.70, 2 at 3.74 and 2 at 3.89 Å)", "Ba3": "2 N at 2.71 Å (170° apart), 8 Ba (2 at 3.71, 2 at 3.89 and 4 at 3.90 Å), 2 Sb at 3.78 Å and 2 In at 4.14 Å", "Ba4": "2 N at 2.79 Å (175° apart), 6 Ba (2 at 3.70 and 4 at 3.90 Å), 2 In at 3.82 Å and 2 Sb at 3.98 Å", "In": "2 In at 3.40 Å and 10 Ba at 3.63 to 4.14 Å", "Sb": "12 Ba (4 at 3.78, 4 at 3.88 and 4 at 3.98 Å) [cuboctahedron]", "N": "6 Ba at 2.56 to 2.79 Å [NBa₆ octahedron, angles 85 to 95°]"}, "lowest_mixture_of_other_formulas": [{"formula": "Ba3InN", "space_group": "C2/m", "share_of_atoms": 0.417, "formation_energy_eV_per_atom": -0.632, "structure_is_from": "our own calculations"}, {"formula": "Ba3SbN", "space_group": "P6_3/mmc", "share_of_atoms": 0.417, "formation_energy_eV_per_atom": -1.132, "structure_is_from": "the Materials Project"}, {"formula": "BaIn", "space_group": "Cmcm", "share_of_atoms": 0.167, "formation_energy_eV_per_atom": -0.594, "structure_is_from": "the Materials Project"}], "energy_above_that_mixture_meV_per_atom": 38}, "structure": {"cell": {"a": 5.403, "b": 26.563, "c": 5.582}, "sites": [["Ba", "2a", 0, 0, 0], ["Ba", "4i", 0, 0.2013, 0], ["Ba", "4i", 0, 0.4041, 0], ["Ba", "4j", 0, 0.1098, 0.5], ["In", "4j", 0, 0.2888, 0.5], ["Sb", "2c", 0.5, 0, 0.5], ["N", "4i", 0, 0.1048, 0]], "relaxed_in": "r²SCAN+rVV10", "before_relaxation": {"source": "a calculated one, made by putting other elements into a structure from the Materials Project or the Crystallography Open Database and relaxing it with the learned potential PET-OMat", "space_group": "Cmmm", "cell": {"a": 5.524, "b": 27.066, "c": 5.655}, "sites": [["Ba", "2a", 0, 0, 0], ["Ba", "4i", 0, 0.2011, 0], ["Ba", "4i", 0, 0.4027, 0], ["Ba", "4j", 0, 0.1054, 0.5], ["In", "4j", 0, 0.2889, 0.5], ["Sb", "2c", 0.5, 0, 0.5], ["N", "4i", 0, 0.104, 0]]}}, "notes_on_the_results": {"notes": ["The magnetic order is undecided, since a rougher run with opposed spins, which are slight within the atomic spheres, ended near or below parallel spins and wasn't followed up. DFT often gives a metal weak moments that the real one lacks, so this one's may not be real."], "on_the_method": {"known_error": "On compounds with a large volume per atom in our tests, it missed measured formation enthalpies by 0.06 eV per atom and volumes by 1.7% on average. Its competing phases and elements may have used any of our builds. Put on one zero, their energies agreed within 0.13 meV per atom in nine of ten, but about one magnetic run in fifty ended in another state."}}, "run_times": {"relaxation_and_ground_state": ["r²SCAN+rVV10 single point (12 atoms, 36 k-points, spin-polarised): 24 s on 4 vCPUs (AMD EPYC).", "r²SCAN+rVV10 single point, 13 runs: from 8 s (12 atoms, 189 k-points, light settings) to 29 s (24 atoms, 96 k-points, spin-polarised, light settings) on 16 vCPUs (AMD EPYC), summing to 3.9 min.", "r²SCAN+rVV10 relaxation (12 atoms, 100 k-points, spin-polarised, 5 steps): 25 s on 16 vCPUs (AMD EPYC).", "r²SCAN+rVV10 single point with band energies (12 atoms, 270 k-points, bands at 123 k-points, spin-polarised): 34 s on 16 vCPUs (AMD EPYC).", "r²SCAN+rVV10 single point with density of states (12 atoms, 72 k-points, 576-point k-mesh for the density of states, spin-polarised): 32 s on 16 vCPUs (AMD EPYC).", "r²SCAN+rVV10+SOC single point with density of states (12 atoms, 72 k-points, 576-point k-mesh for the density of states): 91 s on 16 vCPUs (AMD EPYC).", "Together these used 1.9 vCPU-hours."]}}